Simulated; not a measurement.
{"formula": "SbSe2", "space_group": "C2/m", "property": "point defect", "of": {"defect": "N on Se's site", "site": ["Se", "4i", 0.3463, 0, 0.3961]}, "method": {"name": "r²SCAN+rVV10 supercell at one k-point, searched from several starting structures in PBEsol, corrected for its size, and set against HSE06's band edges", "program": "VASP 6.6.1, with our DFT code for the band edges and the permittivity, and pydefect 0.10.1 for the correction", "known_error": "Twenty-four acceptors' levels were 0.26 eV from measured ones on average, and mostly too deep; formation energies were 0.5 eV off for Schottky and Frenkel pairs, nearly all in halides, and a like calculation of neutral oxygen vacancies was 0.8 eV off."}, "notes": ["Charges from +3 to −1 were calculated, in a supercell of 48 atoms whose images lie 11.3 Å apart. There, at one mean-value k-point, away from Γ, VASP relaxed 17 defect structures with PBEsol, and then, with r²SCAN+rVV10, the best at each charge that the defect held. A relaxation stops, often at its first step in the second functional, once it is predicted to gain under 4 meV more in the first or 8 meV in the second, and that gain is counted. One that runs out of steps may have up to 50 meV left. The size correction (after Kumagai and Oba) uses a static permittivity of 9 to over 200 by axis. Of two sites it is on the one that is lowest at a charge of −1, by 0.15 eV in PBEsol. Its other charges were started only there, and on another site its levels may differ.", "N₂ is taken as no richer than at 1000 K and 1 bar, and all else is at 0 K.", "Only the nearest neighbours are listed, so longer bonds may be left out.", "The remaining notes are on the crystal's structure and ground state.", "Without spin–orbit coupling, a narrow gap in r²SCAN+rVV10 of a compound of Sb, Te, Hg or Tl can be too wide as well as too narrow."], "caution": "Some of these results are doubtful; see the notes after them.", "structure": {"cell": {"a": 11.287, "b": 4.031, "c": 7.951, "beta": 109.73}, "sites": [["Sb", "4i", 0.1056, 0, 0.3264], ["Se", "4i", 0.3463, 0, 0.3961], ["Se", "4i", 0.389, 0, 0.927]], "relaxed_in": "r²SCAN+rVV10", "starting_structure": "a calculated one from the Alexandria database"}, "values": {"host_band_gap_eV": 1.21, "stable_charges": [0, -1], "further_charges_may_be_stable": true, "transition_levels": [{"charges": "0/-1", "above_valence_band_eV": null, "below_conduction_band_eV": null}], "formation_energy_with_fermi_level_at_valence_band_top_eV": {"0": null, "-1": 3.5}, "formation_energy_with_fermi_level_in_mid_gap_eV": 2.9, "growth_for_these_energies": {"favours_the_defect": "most", "chemical_potentials_from_elements_at_0_K_eV": {"N": -1.03, "Se": 0.0}, "in_equilibrium_with": ["the phases into which the crystal would decompose, in its place", "N₂ gas at 1000 K and 1 bar", "elemental Se"]}}, "ground_state": {"method": "r²SCAN+rVV10", "program": "our DFT code", "energy_above_hull_meV_per_atom": 10, "magnetic_order": "none"}, "notes_on_the_results": {"notes": ["Aligned by the mean electrostatic potential, HSE06's valence-band top lies 0.18 eV below r²SCAN+rVV10's, and its conduction-band bottom 0.14 eV above r²SCAN+rVV10's, whose gap is 0.89 eV with the supercell's settings. These values leave out spin–orbit coupling, which narrows the ground state's gap by 0.07 eV. Unless it is said below, a deep level stays put while those edges move, so its depth changes by that edge's shift.", "The level (0/−1) isn't settled: at a charge of 0, the search for a trapped hole found only one that has at most a quarter of its orbital on any one atom, and whose depth this method can't give. It isn't known whether the defect can turn positive.", "At a charge of −1, it has 3 Sb at 2.07 to 2.16 Å, where Se had 3 Sb at 2.58 to 2.90 Å, and lies 0.7 Å off the site.", "At a charge of +3 it or the atoms near it can rearrange, but the best such structure that was found misses being stable by 0.43 eV where it comes nearest: it has 1 Se at 1.82 Å and 2 Sb at 2.20 Å, where Se had 3 Sb at 2.58 to 2.90 Å (of which 1 Sb is now 4.07 Å away), and lies 1.4 Å off the site, and one Se atom has moved 0.7 Å towards the defect's site.", "These energies put the crystal 9 meV per atom above its competing phases of other formulas, which is within the functional's error, so it is taken as level with them, which narrows the chemical potentials' range or fixes them.", "These further numbers aren't settled. A state at a charge of 0 isn't counted, since a carrier might trap itself more deeply. If it is counted, then by r²SCAN+rVV10's own states, at +3, +2, +1, 0 and −1, (0/−1) lies 1.49 eV inside the valence band. At a charge of 0 the search for a trapped hole found one that is bound by 0.03 eV, but only 17% of it lies on its leading atom. The distortion that traps the hole costs 0.42 eV, so that its light would peak at 0.76 eV.", "These numbers aren't settled, and are only for information. With the Fermi level at the valence-band top, the formation energy came out at 3.93 eV at a charge of +3 and 3.50 eV or less at 0. A bound isn't a run's energy, but that of the next charge with a weakly bound carrier added.", "With the Fermi level at the valence-band top, the formation energy is 4.26 eV at a charge of +2 and 4.27 eV at +1. By these runs those charges are never stable, and in a larger cell the defect may not keep them.", "The remaining notes are on the crystal's structure and ground state.", "The crystal lies 10 meV per atom above another structure of this formula, one built by analogy with a form of BiSe₂, in space group C2/m too but with its atoms arranged differently."]}, "run_times": {"this_property": ["Our DFT code, r²SCAN single point, 2 runs (6 atoms): 6 s (60 k-points) and 11 s (240 k-points) on 4 vCPUs (AMD EPYC).", "Our DFT code, r²SCAN single point with band energies, 5 runs (6 atoms, 60 k-points): from 6 s (bands at 11 k-points) to 11 s (bands at 114 k-points) on 4 vCPUs (AMD EPYC), summing to 42 s.", "Our DFT code, HSE06 single point with band energies (6 atoms, 108 k-points, bands at 7 k-points): 2.0 min on 16 vCPUs (AMD EPYC).", "Our DFT code, r²SCAN single point with band energies (6 atoms, 144 k-points, bands at 4 k-points): 7 s on 4 vCPUs (AMD EPYC).", "Our DFT code, r²SCAN DFPT Γ-point phonons, permittivity and Born charges with their ground state (6 atoms, 144 k-points, 450-point k-mesh for the density and further k-points of its own for the field's response): 95 s on 16 vCPUs (AMD EPYC).", "Our DFT code, r²SCAN DFPT Γ-point phonons with their ground state (6 atoms, 576 k-points): 47 s on 16 vCPUs (AMD EPYC).", "pydefect, finite-size charge corrections, 27 runs: 2 to 5 s each on 4 vCPUs, summing to 96 s.", "Its runs, timed or not, include those on the perfect crystal, and any on an element, but not those behind its hull of competing phases."]}}